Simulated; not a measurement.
{"formula": "IrGa2Al", "space_group": "Cmcm", "property": "relaxed structure and formation energy", "method": {"name": "r²SCAN", "program": "dft", "known_error": "On alloys and other crystals with few anions or none in our tests, it missed measured formation enthalpies by 0.05 eV per atom and volumes by 1.5% on average. Its competing phases and elements may have used any of our builds. Put on one zero, their energies agreed within 0.13 meV per atom in nine of ten, but about one magnetic run in fifty ended in another state."}, "notes": ["A learned potential took the relaxation's first steps, and DFT finished it. No distortion of lower symmetry was looked for, except any that an order of spins or orbitals brings, so the crystal may be unstable against one.", "The values with spin–orbit coupling rest on a further run, with no atom moved. All the others leave it out.", "The hull is built from a list of measured and predicted phases of these elements, in the same method. Most of those were relaxed by a learned potential and then loosely by DFT, which in a few left the potential's cell as it was.", "In our tests the cohesive energies of 22 transition metals missed by 0.4 eV per atom on average, and a compound carries its elements' errors in proportion.", "The states at the Fermi level are averaged over about 0.1 eV.", "The formation energy is relative to fcc Ir, α-Ga and fcc Al.", "Our list of phases has no other structure of this formula, so none was compared."], "values": {"formation_energy_eV_per_atom": -0.471, "energy_above_hull_meV_per_atom": 72, "cohesive_energy_eV_per_atom": 4.57, "band_gap_eV": 0.0, "states_at_fermi_level_per_eV_per_atom": 0.32, "unenhanced_sommerfeld_coefficient_mJ_per_K2_per_mol_of_atoms": 0.76, "density_g_per_cm3": 9.35, "volume_Å3_per_atom": 15.92, "magnetic_order": "none", "formation_energy_with_spin_orbit_eV_per_atom": -0.461, "band_gap_with_spin_orbit_eV": 0.0, "states_at_fermi_level_with_spin_orbit_per_eV_per_atom": 0.33, "dimensions_of_bonding": 3, "is_polar": false, "nearest_neighbours_Å": {"Ir–Al": 2.52, "Ga–Ga": 2.57}, "neighbours": {"Ir": "3 Al (1 at 2.52 and 2 at 2.59 Å) and 6 Ga (4 at 2.57 and 2 at 2.63 Å)", "Ga": "3 Ga (1 at 2.57 and 2 at 2.70 Å), 3 Ir (2 at 2.57 and 1 at 2.63 Å) and 5 Al (2 at 3.04, 2 at 3.05 and 1 at 3.08 Å)", "Al": "3 Ir (1 at 2.52 and 2 at 2.59 Å) and 10 Ga (4 at 3.04, 4 at 3.05 and 2 at 3.08 Å)"}, "shortest_distances_of_other_pairs_Å": {"Ir–Ir": 3.61, "Al–Al": 3.61}, "lowest_mixture_of_other_formulas": [{"formula": "Ir3Ga16", "space_group": "Ccce", "share_of_atoms": 0.594, "formation_energy_eV_per_atom": -0.278, "structure_is_by_analogy": true}, {"formula": "IrAl2", "space_group": "Cmcm", "share_of_atoms": 0.281, "formation_energy_eV_per_atom": -0.881, "structure_is_by_analogy": true}, {"formula": "IrAl", "space_group": "Pm-3m", "share_of_atoms": 0.125, "formation_energy_eV_per_atom": -1.037, "structure_is_from": "the Materials Project"}], "energy_above_that_mixture_meV_per_atom": 72}, "structure": {"cell": {"a": 3.611, "b": 8.739, "c": 8.073}, "sites": [["Ir", "4c", 0, 0.2246, 0.25], ["Ga", "8f", 0, 0.3582, 0.5413], ["Al", "4c", 0, 0.9365, 0.25]], "relaxed_in": "r²SCAN", "before_relaxation": {"source": "a calculated one from the Alexandria database", "space_group": "Cmcm", "cell": {"a": 3.564, "b": 8.941, "c": 8.179}, "sites": [["Ir", "4c", 0, 0.2262, 0.25], ["Ga", "8f", 0, 0.3605, 0.5395], ["Al", "4c", 0, 0.9399, 0.25]]}}, "notes_on_the_results": {"notes": ["No lower state came from starting with parallel or opposed spins."]}, "run_times": {"relaxation_and_ground_state": ["The learned potential PET-MAD, first guess at the structure, which DFT may not use (8 atoms): 12 s on 4 vCPUs (Intel Xeon).", "r²SCAN single point, 7 runs (8 atoms): from 7 s (240 k-points, light settings) to 19 s (648 k-points) on 4 vCPUs (AMD EPYC), summing to 83 s.", "r²SCAN single point, 4 runs (16 atoms, spin-polarised, light settings): from 7 s (120 k-points) to 11 s (144 k-points) on 16 vCPUs (AMD EPYC), summing to 37 s.", "r²SCAN relaxation, 3 runs (8 atoms): from 11 s (320 k-points, 5 steps) to 18 s (648 k-points, 8 steps) on 16 vCPUs (AMD EPYC), summing to 47 s.", "r²SCAN single point with band energies (8 atoms, 384 k-points, bands at 283 k-points): 8 s on 16 vCPUs (AMD EPYC).", "r²SCAN single point with density of states (8 atoms, 192 k-points, 1,536-point k-mesh for the density of states): 10 s on 16 vCPUs (AMD EPYC).", "r²SCAN+SOC single point with density of states (8 atoms, 192 k-points, 1,536-point k-mesh for the density of states): 21 s on 16 vCPUs (AMD EPYC).", "Together these used 39 vCPU-minutes."]}}